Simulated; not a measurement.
{"formula": "NbIr5Ga4", "space_group": "P4/mmm", "property": "relaxed structure and formation energy", "method": {"name": "r²SCAN", "program": "our DFT code", "known_error": "On alloys and other crystals with few anions or none in our tests, it missed measured formation enthalpies by 0.05 eV per atom and volumes by 1.5% on average. Its competing phases and elements may have used any of our builds. Put on one zero, their energies agreed within 0.13 meV per atom in nine of ten, but about one magnetic run in fifty ended in another state."}, "notes": ["A learned potential took the relaxation's first steps, and DFT finished it. No distortion of lower symmetry was looked for, except any that an order of spins or orbitals brings, so the crystal may be unstable against one.", "The values with spin–orbit coupling rest on a further run, with no atom moved. All the others leave it out. In our tests on six compounds, our DFT code and VASP differed by 0.01 eV per atom on average in the coupling's effect on the formation energy.", "The hull is built from a list of measured and predicted phases of these elements, in the same method. Most of those were relaxed by a learned potential and then loosely by DFT, which in a few left the potential's cell as it was.", "In our tests the cohesive energies of 22 transition metals missed by 0.4 eV per atom on average, and a compound carries its elements' errors in proportion.", "The states at the Fermi level are averaged over about 0.1 eV.", "A label such as Ir1 counts that element's sites, in the structure's order.", "The formation energy is relative to bcc Nb, fcc Ir and α-Ga.", "Our list of phases has no other structure of this formula, so none was compared."], "values": {"formation_energy_eV_per_atom": -0.511, "energy_above_hull_meV_per_atom": 70, "cohesive_energy_eV_per_atom": 5.85, "band_gap_eV": 0.0, "states_at_fermi_level_per_eV_per_atom": 0.24, "unenhanced_sommerfeld_coefficient_mJ_per_K2_per_mol_of_atoms": 0.56, "density_g_per_cm3": 15.57, "volume_Å3_per_atom": 14.22, "magnetic_order": "none", "formation_energy_with_spin_orbit_eV_per_atom": -0.485, "band_gap_with_spin_orbit_eV": 0.0, "states_at_fermi_level_with_spin_orbit_per_eV_per_atom": 0.24, "dimensions_of_bonding": 3, "is_polar": false, "nearest_neighbours_Å": {"Ir–Ga": 2.59, "Nb–Ir": 2.83}, "neighbours": {"Nb": "8 Ir at 2.83 Å and 4 Nb at 2.95 Å [cuboctahedron]", "Ir1": "8 Ga at 2.61 Å and 6 Ir (4 at 2.95 and 2 at 3.10 Å)", "Ir2": "4 Ga at 2.59 Å, 4 Nb at 2.83 Å and 4 Ir at 2.95 Å", "Ir3": "8 Ga (4 at 2.59 and 4 at 2.64 Å) and 6 Ir (4 at 2.95, 1 at 3.10 and 1 at 3.14 Å)", "Ga1": "8 Ir (4 at 2.59 and 4 at 2.64 Å) and 4 Ga at 2.95 Å", "Ga2": "8 Ir (4 at 2.59 and 4 at 2.61 Å) and 4 Ga at 2.95 Å"}, "shortest_distances_of_other_pairs_Å": {"Nb–Ga": 3.44}, "lowest_mixture_of_other_formulas": [{"formula": "Ir3Ga5", "space_group": "P-4n2", "share_of_atoms": 0.615, "formation_energy_eV_per_atom": -0.517, "structure_is_from": "the Materials Project"}, {"formula": "NbIr3", "space_group": "P6_3/mmc", "share_of_atoms": 0.339, "formation_energy_eV_per_atom": -0.687, "structure_is_by_analogy": true}, {"formula": "NbIrGa", "space_group": "P-62m", "share_of_atoms": 0.046, "formation_energy_eV_per_atom": -0.635, "structure_is_from": "OQMD"}], "energy_above_that_mixture_meV_per_atom": 70}, "structure": {"cell": {"a": 2.953, "c": 16.31}, "sites": [["Nb", "1a", 0, 0, 0], ["Ir", "1d", 0.5, 0.5, 0.5], ["Ir", "2h", 0.5, 0.5, 0.1174], ["Ir", "2h", 0.5, 0.5, 0.31], ["Ga", "2g", 0, 0, 0.211], ["Ga", "2g", 0, 0, 0.404]], "relaxed_in": "r²SCAN", "before_relaxation": {"source": "a calculated one from the Alexandria database", "space_group": "P4/mmm", "cell": {"a": 2.973, "c": 16.553}, "sites": [["Nb", "1a", 0, 0, 0], ["Ir", "1d", 0.5, 0.5, 0.5], ["Ir", "2h", 0.5, 0.5, 0.1167], ["Ir", "2h", 0.5, 0.5, 0.308], ["Ga", "2g", 0, 0, 0.2099], ["Ga", "2g", 0, 0, 0.4033]]}}, "notes_on_the_results": {"notes": ["The NbIr₃ in the mixture lies 9 meV per atom below a measured form, which is in space group Pm-3m (COD 1538111).", "No lower state came from starting with parallel or opposed spins. The first, coarse run had moments, which died in the relaxation."]}, "run_times": {"relaxation_and_ground_state": ["The learned potential PET-MAD, first guess at the structure, which DFT may not use (10 atoms): 7 s on 4 vCPUs (AMD EPYC).", "Our DFT code, r²SCAN single point, 6 runs (10 atoms): from 14 s to 32 s (both of those: 288 k-points, spin-polarised, light settings) on 4 vCPUs (Intel Xeon), summing to 2.2 min.", "Our DFT code, r²SCAN single point, 4 runs (20 atoms, 144 k-points, spin-polarised, light settings): 12 to 29 s each on 16 vCPUs (Intel Xeon), summing to 76 s.", "Our DFT code, r²SCAN relaxation, 3 runs (10 atoms): from 13 s (576 k-points, 4 steps) to 21 s (324 k-points, spin-polarised, 6 steps) on 16 vCPUs (Intel Xeon), summing to 51 s.", "Our DFT code, r²SCAN single point with band energies (10 atoms, 507 k-points, bands at 169 k-points): 11 s on 16 vCPUs (Intel Xeon).", "Our DFT code, r²SCAN single point with density of states (10 atoms, 162 k-points, 1,296-point k-mesh for the density of states): 37 s on 4 vCPUs (Intel Xeon).", "Our DFT code, r²SCAN+SOC single point with density of states (10 atoms, 162 k-points, 1,296-point k-mesh for the density of states): 30 s on 16 vCPUs (Intel Xeon).", "Together these used 57 vCPU-minutes."]}}